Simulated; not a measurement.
{"film": "IrSi", "face": "IrSi(011)", "precursor": "IrH(PF3)4", "co_reactants": ["SiH2Cl2"], "about": "A calculated cycle of thermal atomic layer deposition (ALD), in growth on one face of the film itself, so it says nothing of nucleation on another material. Its values are calculated, and use a measurement only where they say so. The precursor and the process may never have been tried, and volatility wasn't calculated. * marks an adsorbed species, (g) a gas and (s) a solid. Formulas show which atoms are joined, and no multiple bonds.", "caveat": "In rev-vdW-DF2's tests of this slab with Cl, CO and an adatom, a finer k-mesh than the energies' moved an energy of adsorption by up to 0.03 eV (1.6%), and more held layers by 0.07 eV (4.1%), where the percentages are of those energies' mean size.", "series": ["Thermal ALD on IrSi(011) with SiH2Cl2, in which the metal's precursor changes", "Thermal ALD on IrSi(011) from IrH(PF3)4, in which the co-reactant changes", "Thermal ALD from IrH(PF3)4 and SiH2Cl2, in which the film or its face changes"], "conditions": "IrH(PF3)4 at 10 Pa for 2 s, then SiH2Cl2 at 100 Pa for 10 s, each followed by 5 s in vacuum.", "method": {"slab": "The slab was cut from the crystal at rev-vdW-DF2's lattice (a = 5.556, b = 3.295, c = 6.265 Å), and is 7.4 Å thick, with its lowest 50% of atoms held and Si outermost. In rev-vdW-DF2 it had the lowest surface energy, by only 1 to 3%, of 38 endings of 9 low-index faces that aren't polar, each in its smallest cell, at chemical potentials midway between those of the film's equilibria with its two neighbouring solids.", "dft": "Plane-wave PAW DFT in our DFT code. Each adsorbed fragment and each step was calculated alone on a slab about 11 to 14 Å wide. Learned potentials proposed poses and paths, and rev-vdW-DF2 gave the structures and the adsorbates' harmonic vibrations. r²SCAN+rVV10, optB88-vdW and RPBE are single points on those. optB88-vdW is close kin to rev-vdW-DF2, so their agreement shows little. RPBE has no dispersion, and can leave a molecule unbound on those structures, which acts as a false barrier to its landing, so its kinetics means little for bulky precursors.", "network": "The steps were listed by rule: the loss of each ligand, the scissions of small fragments, chosen transfers of H and of ligands, and the ways to volatile products. A step outside that list may be faster. A metal complex or silane that any of our cycles doses is taken only in the pose in which it lands, even where a step makes it on the face. Some have a form that is lower by 0.2 to about 2 eV, so such a step can be far too slow.", "rates": "Harmonic transition-state theory, on the adsorbates' own modes less a saddle's lowest, with those under 50 cm⁻¹ raised to that, and ideal gases with their full entropy. There's no tunnelling, and equivalent paths count once. Diffusion and a molecule's landing in its adsorbed state are assumed to have no barrier. An atom joins or leaves a solid, with no barrier, as a bare adatom. On a flat face a lone one usually lies well above the solid, so the last ligand may leave more easily at a real step or island. A metal atom can also do so with one of the face's O, as at a kink, and in a further run with one halogen. Either can give etching, which may or may not be real. Where DFT's layers of a compound film's own elements, or of Al or Zn, gather into islands, atoms also pass straight between those and the solids, which can speed etching as well as growth, though a step's values are a lone adatom's. Other atoms first have to leave theirs.", "simulation": "Our own mean-field rate equations, with 15 sites a nm² and nothing fitted to measurements, ran from the clean face for up to 100 cycles. Residues can go on building up for thousands, so even a growth that isn't marked as still changing may later fall, or stop. By-products never return, one with a metal, Si or B but no C or H leaves no faster than its vapour pressure in that functional allows (where it isn't also a reactant, and the calculated solids and 100 Pa of O2 can make it up; RPBE's is often many powers of ten above the others', and can give false etching), and the face keeps its structure. In a cycle, residues stay on top and block the face, and a solid that their chemical potentials favour is only noted. The precursor was also run by itself, on the steps that all its cycles on this face share, and once more with its metal's carbides, nitrides, oxides and phosphides free to grow and one atomic layer of the film within reach. Any carbon of its own can also become graphite, with no barrier, in a third such run, and in no other. In those three its own O, and its N except on a nitride, are crowded as its other fragments are. No other solid has a surface of its own, so the model can miss the growth of an oxide that ends a real window. The cycles ended sooner only where they repeated exactly, or were very slow to integrate. Any others are marked as still changing if their deposit varied by over 5% plus 0.005 atoms a nm² in the last 30, unless they swing. A swing's mean can depend on the time steps. The metal and each calculated compound of the film's two elements can grow, with no barrier to nucleation or to mixing, though a bare metal atom reaches a compound only through its pure solid, and one atomic layer of the earlier film can react in each cycle, or in the whole of a reactant's run by itself. Many windows rest on that depth. Si or B that nothing takes up stays adsorbed, so its dose limits itself by assumption. Bare foreign adatoms that are under 1e-20 a site name no solid, unless the face also holds islands of them, or bare carbon chains. A gas whose solids weren't calculated is assumed to have another halide's vapour pressure: IrCl3 takes IrI3's. In rev-vdW-DF2 at 300 °C, 37 pairs of one metal's like chlorides, bromides and iodides, of which at least one was under 100 Pa, differed by a mean 0.8 powers of ten (6% of the free energy of vaporisation), and Mo's and Rh's fluorides by up to 4.", "crowding": "A fragment's binding weakens as in DFT's layers of it, or of one with the same two or more atoms other than H, and steeply beyond the densest, which a small cell can make too sharp for a large ligand. Any other, and NH3, is raised by the layer's spreading pressure times its van der Waals footprint, and if it's volatile by at most its binding. Any attraction in DFT's layers is left out, unless single atoms gather into islands. A gas with a calculated vapour pressure counts as volatile above 1e-4 Pa, a sharp switch that can itself start or stop the growth. Only this cycle's own layers lend their curves, so another cycle on this face may crowd the same fragment differently. A molecule that may lie on top of the layer takes almost no room, so one that evaporates slowly can pile up past a layer. A metal complex's saddle is raised as its reactants are, and any other by the mean of its two sides. There are no hydrogen bonds between unlike species, so NH3 and H2O are hindered too much. In 5678 of our rev-vdW-DF2 calculations of a fragment or a saddle in a layer of another, made after this rule was chosen, the mean rise was 0.52 eV, and 0.80 eV by this rule, whose mean error was 0.50 eV (77% of the rises' mean size). 40% of those layers were of O, CO, Cl or F, and 75% on pure metals. A full layer can jam, since a step's products need their whole size in it, which can give a false lack of growth. Growth can be very sensitive to those sizes: making one residue 7% smaller cut one cycle's a hundredfold, and giving fragments that differ only in H their own sizes, in place of one, moved some onsets by over 200 K, in several functionals alike. The model also assumes that H crowds only H, that bare metal atoms crowd only each other, that a co-reactant's own O, N, halogen, Si, B, Al or Zn species crowd only each other (but for O beside a halide or oxide precursor), and that all the rest crowd each other. In DFT's layers those groups do crowd each other. The assumption stands in for a real layer's defects and for reactions on top of it, so the groups' amounts can add up to more than a real face holds. One further run has a single group."}, "checks_against_measurements": ["This model missed our pass mark against published processes (70% of each outcome right, and temperatures within 50 K, better than guessing their median and 75% in order). So did an earlier version, whose cases guided its changes. It ran at its own doses, on flat faces, and is fitted to no case, but wasn't built blind to any. Growth counted, self-limited or not, at any temperature that the paper tried, unless one foreign solid stayed favoured. The figures are rev-vdW-DF2's. Its new cases are too few for a pass. Of 6 processes that grew the metal, it grew it in 3, but all of those are just old cases with one more dose. In 6 that grew an oxide or a nitride, it grew no metal, but nothing else either. For 7 precursors, its temperatures of decomposition were a mean 219 K from the published ones (42% of the absolute temperature; +162 K with its sign), or 120 K (23%; +40 K) if their carbon can become graphite, against 85 K for guessing their median. Many of the published ones are only upper bounds, and one is disputed. On the old cases, which are no test of the changes, it grew the metal in 19 of the 24 that did (RPBE in 4, and rev-vdW-DF2 in 2 if every adsorbate crowds every other), and wrongly in 3 of the 11 that didn't. It was off by 78 K (16%; +58 K) in 18 lowest reported temperatures of growth, against 47 K for guessing, and by 267 K (50%; +255 K) in 8 of decomposition, or 126 K (24%; +37 K) with graphite, against 86 K. Temperatures outside 50 to 650 °C count as those ends, and without graphite 9 of the 15 precursors didn't decompose below 650 °C. Most of the processes that grew the metal burn the ligands of Ru, Rh or Ir, and none confirms the model's growth from a chloride, or of a silicide or an aluminide.", "Against the tabulated enthalpies of 26 whole reactions of 12 precursors (halides, carbonyls and RuO₄), for each molecule of precursor, the mean absolute error was 1.57 eV (47% of the mean size) in rev-vdW-DF2, 1.59 (47%) in r²SCAN+rVV10, 1.94 (57%) in optB88-vdW and 1.76 (52%) in RPBE. Every one was too far uphill in every method, so the methods' spread doesn't show this error. VASP repeated three of them in all but RPBE, and was a further 0.05 to 0.36 eV uphill (2% to 13% of the error). In rev-vdW-DF2, 93 differences between them of over 0.3 eV (5.1 on average) were 15% off, and 95% had the right sign. So rev-vdW-DF2 missed our pass mark (0.5 eV and 15%). For 3 that burn two precursors' ligands, the mean absolute error was 5.53 eV (8.9% of the mean size) in rev-vdW-DF2, 4.46 (7.1%) in r²SCAN+rVV10, 5.67 (9.1%) in optB88-vdW and 4.88 (7.8%) in RPBE. So rev-vdW-DF2 missed our pass mark (the same).", "Against 15 barriers of small molecules on Ru, Rh, Ir and NiAl, derived from measurements (three are those of functionals that match molecular beams, one of them RPBE), the mean absolute error was 0.41 eV (46% of the mean size) in rev-vdW-DF2, 0.50 (55%) in r²SCAN+rVV10, 0.35 (39%) in optB88-vdW and 0.16 (18%) in RPBE. On average rev-vdW-DF2 put the 7 from the gas 0.56 eV (77%) too low, the 5 splittings on the surface 0.29 eV (31%) too low and the 3 recombinations 0.28 eV (22%) too high. In rev-vdW-DF2, 29 differences between them of over 0.2 eV (0.87 on average) were 58% off, and 86% had the right sign. So rev-vdW-DF2 missed our pass mark (0.2 eV and 25%, with differences under 50% off and 85% right in sign). RPBE met it. Trends between faces are barely tested. No measured case had a halogen, a precursor or a large ligand, or was on Mo or a silicide.", "Against 9 binding energies of H, O and small molecules on Ru, Rh and Ir, derived from measurements, the mean absolute error was 0.33 eV (29% of the mean size) in rev-vdW-DF2, 0.49 (43%) in r²SCAN+rVV10, 0.33 (29%) in optB88-vdW and 0.29 (25%) in RPBE. In rev-vdW-DF2, all of them were too strong. RPBE's error is mostly that of NH₃ and two alkanes, which it binds too weakly or not at all. In rev-vdW-DF2, 7 differences between them of over 0.2 eV (0.61 on average) were 25% off, and 100% had the right sign. So rev-vdW-DF2 missed our pass mark (0.2 eV and 25%, with differences under 50% off and 85% right in sign). Trends between faces are barely tested. No measured case had a halogen, a precursor or a large ligand, or was on Mo or a compound."], "this_network": {"fragments": 62, "steps": {"with a saddle": 64, "with no saddle on their lowest proposed path": 10, "with an estimated top": 6, "dropped, since a fragment of theirs falls apart by itself": 2}, "layers": 11}, "how_steps_are_given": "Each functional's list is the reaction energy and the barrier (electronic, in eV), and log10 of the rate constant per second at 200, 300 and 400 °C. All are for the bare face, and count from reactants that lie apart, so crowding changes them. A rate is the constant times each reactant's coverage, and a landing's is for one site at its dose's pressure. The bonds and the prefactor are rev-vdW-DF2's, and the prefactor goes with the electronic barrier at 300 °C. The lists of fastest steps rank only scissions, chosen transfers and desorption, and not additions or most other reverse steps, which may be faster.", "cycle": {"simulation": "rev-vdW-DF2's at 400 °C", "outcome": "no growth of IrSi", "route": "A closed route for one unit of film, which doesn't run at any useful rate. It's pieced together from the commonest steps in any of that simulation's cycles, with a preference for taking up a co-reactant and for ordinary by-products.", "net": {"reaction": "IrH(PF3)4(g) + SiH2Cl2(g) → IrSi(s) + 4 PF3(g) + 1/2 H2(g) + 2 HCl(g)", "electronic energy, and free energy at 200, 300 and 400 °C with each gas at 1 bar, in eV": {"rev-vdW-DF2": [2.07, -1.42, -2.07, -2.72], "r²SCAN+rVV10": [3.09, -0.4, -1.05, -1.7], "optB88-vdW": [2.23, -1.25, -1.91, -2.56], "RPBE": [1.82, -1.67, -2.32, -2.97]}, "agreement": "The functionals agree on the sign at 300 °C, where they differ by up to 1.27 eV, or 69% of its mean size.", "by_other_methods": {"about": "Enthalpy at 298 K, partly from measurement. The gases and the solid's free atoms are in each method, in Gaussians, with rev-vdW-DF2's vibrations. The atoms condense by their elements' measured enthalpies of sublimation (CRC Handbook, 2000), and a compound forms from its elements in rev-vdW-DF2. It has no spin–orbit coupling, whose lowering of a heavy atom would put deposition further downhill. No rate or simulation uses it. Against the tabulated enthalpies of 12 reductions of gaseous halides and oxides by H₂, the mean absolute error was 0.46 eV (20% of the mean size) in ωB97M-V, 0.55 (23%) in ωB97M(2) and 0.35 (15%) in CCSD(T). So ωB97M-V missed our pass mark (0.5 eV and 15%). On the 26 reactions by which the slabs' methods were checked, the mean absolute error was 0.72 eV (21% of the mean size) in ωB97M-V, 0.85 (25%) in ωB97M(2) and 0.32 (9.4%) in CCSD(T). On the 3 that burn ligands, the mean absolute error was 1.68 eV (2.7% of the mean size) in ωB97M-V, 1.68 (2.7%) in ωB97M(2) and 0.32 (2.1%) in CCSD(T) (on the 1 that gave a value). No scored case had Rh or Ir.", "enthalpy_at_25_°C_eV": {"CCSD(T)": 2.54, "ωB97M-V": 2.49, "ωB97M(2)": 3.13}}}, "doses": [{"dose": "IrH(PF3)4", "sum": "IrH(PF3)4(g) + Si* → IrSi(s) + 4 PF3(g) + 1/2 H2(g)", "steps": [{"step": "IrH(PF3)4(g) → IrH(PF3)4*", "rev-vdW-DF2": [-0.95, 0.0, 3.5, 3.5, 3.5], "r²SCAN+rVV10": [-1.25, 0.0, 3.5, 3.5, 3.5], "optB88-vdW": [-1.18, 0.0, 3.5, 3.5, 3.5], "RPBE": [0.7, 0.7, -10.7, -9.2, -8.1]}, {"step": "IrH(PF3)4* → IrH(PF3)3* + PF3*", "rev-vdW-DF2": [-1.87, 0.24, 10.7, 11.1, 11.3], "r²SCAN+rVV10": [-2.17, 0.16, 11.6, 11.8, 12.0], "optB88-vdW": [-1.62, 0.36, 9.5, 10.1, 10.5], "RPBE": [-1.73, 0.43, 8.7, 9.4, 9.9], "bonds_at_the_saddle": "Ir–P 2.98 Å", "log10_prefactor": 13.2}, {"step": "IrH(PF3)3* → Ir(PF3)3* + H*", "rev-vdW-DF2": [-0.4, 0.01, 13.0, 13.0, 13.1], "r²SCAN+rVV10": [-0.59, 0.0, 13.0, 13.1, 13.1], "optB88-vdW": [-0.32, 0.02, 12.9, 12.9, 13.0], "RPBE": [-0.36, 0.02, 12.9, 12.9, 13.0], "bonds_at_the_saddle": "Ir–H 2.15 Å", "log10_prefactor": 13.1}, {"step": "Ir(PF3)3* → Ir(PF3)2* + PF3*", "rev-vdW-DF2": [-0.59, 0.77, 4.7, 6.2, 7.2], "r²SCAN+rVV10": [-0.56, 0.88, 3.6, 5.2, 6.3], "optB88-vdW": [-0.54, 0.74, 5.1, 6.4, 7.4], "RPBE": [-0.31, 0.78, 4.6, 6.0, 7.0], "bonds_at_the_saddle": "Ir–P 3.07 Å", "log10_prefactor": 12.9}, {"step": "Ir(PF3)2* → Ir(PF3)* + PF3*", "rev-vdW-DF2": [0.53, 1.24, -0.5, 1.7, 3.3], "r²SCAN+rVV10": [0.65, 1.41, -2.4, 0.3, 2.1], "optB88-vdW": [0.53, 1.19, 0.0, 2.2, 3.7], "RPBE": [0.44, 1.03, 1.8, 3.6, 5.0], "bonds_at_the_saddle": "Ir–P 2.37 Å", "log10_prefactor": 12.7}, {"step": "Ir(PF3)* → Ir* + PF3*", "rev-vdW-DF2": [0.9, 1.81, -6.7, -3.4, -1.0], "r²SCAN+rVV10": [1.0, 1.99, -8.6, -5.0, -2.4], "optB88-vdW": [0.87, 1.79, -6.5, -3.2, -0.9], "RPBE": [1.01, 2.06, -9.4, -5.6, -2.9], "bonds_at_the_saddle": "Ir–P 3.67 Å", "log10_prefactor": 12.5}, {"step": "PF3* → PF3(g)", "times": "4", "rev-vdW-DF2": [1.3, 1.3, 3.7, 5.9, 7.5], "r²SCAN+rVV10": [1.69, 1.69, -0.4, 2.5, 4.5], "optB88-vdW": [1.26, 1.26, 4.1, 6.3, 7.7], "RPBE": [0.71, 0.71, 10.1, 11.2, 11.9], "log10_prefactor": 17.4}, {"step": "2 H* → H2*", "times": "1/2", "rev-vdW-DF2": [0.66, 1.09, 2.3, 4.3, 5.7], "r²SCAN+rVV10": [0.99, 1.39, -0.9, 1.6, 3.5], "optB88-vdW": [0.51, 0.93, 3.9, 5.7, 6.9], "RPBE": [0.48, 1.01, 3.1, 5.0, 6.3], "bonds_at_the_saddle": "H–H 0.79 Å", "log10_prefactor": 13.9}, {"step": "H2* → H2(g)", "times": "1/2", "rev-vdW-DF2": [0.06, 0.06, 11.8, 11.7, 11.6], "r²SCAN+rVV10": [0.07, 0.07, 11.6, 11.6, 11.5], "optB88-vdW": [0.07, 0.07, 11.7, 11.6, 11.6], "RPBE": [-0.02, 0.0, 12.6, 12.4, 12.2], "log10_prefactor": 12.2}, {"step": "Ir* → Ir(s)", "reaction_energy_eV": {"rev-vdW-DF2": -1.2, "r²SCAN+rVV10": -1.33, "optB88-vdW": -1.1, "RPBE": -1.08}}, {"step": "Ir(s) + Si* → IrSi(s)", "reaction_energy_eV": {"rev-vdW-DF2": -0.79, "r²SCAN+rVV10": -0.95, "optB88-vdW": -0.81, "RPBE": -0.82}}]}, {"dose": "SiH2Cl2", "sum": "SiH2Cl2(g) → 2 HCl(g) + Si*", "steps": [{"step": "SiH2Cl2(g) → SiH2Cl2*", "rev-vdW-DF2": [-0.44, 0.0, 4.9, 4.9, 4.8], "r²SCAN+rVV10": [-0.51, 0.0, 4.9, 4.9, 4.8], "optB88-vdW": [-0.49, 0.0, 4.9, 4.9, 4.8], "RPBE": [0.24, 0.24, -1.1, -0.4, 0.1]}, {"step": "SiH2Cl2* → SiHCl2* + H*", "rev-vdW-DF2": [-1.63, 0.04, 11.9, 12.0, 12.0], "r²SCAN+rVV10": [-1.97, 0.01, 12.2, 12.2, 12.2], "optB88-vdW": [-1.38, 0.09, 11.3, 11.5, 11.6], "RPBE": [-1.35, 0.13, 10.9, 11.1, 11.3], "bonds_at_the_saddle": "Si–H 1.57 Å", "log10_prefactor": 12.3}, {"step": "SiHCl2* → SiHCl* + Cl*", "rev-vdW-DF2": [-0.38, 0.09, 11.7, 11.9, 12.0], "r²SCAN+rVV10": [-0.44, 0.1, 11.5, 11.7, 11.9], "optB88-vdW": [-0.43, 0.06, 12.0, 12.2, 12.2], "RPBE": [-0.46, 0.12, 11.4, 11.6, 11.8], "bonds_at_the_saddle": "Si–Cl 2.35 Å", "log10_prefactor": 12.7}, {"step": "SiHCl* → SiH* + Cl*", "note": "Its lowest proposed path had no saddle. Any further barrier is the height of a pose on that path over the lowest one.", "rev-vdW-DF2": [-0.01, 9.7, 10.2, 10.6], "r²SCAN+rVV10": [-0.04, 0.26, 9.8, 10.2, 10.6], "optB88-vdW": [0.03, 0.36, 8.7, 9.4, 9.9], "RPBE": [-0.16, 0.3, 9.4, 10.0, 10.3], "log10_prefactor": 12.6}, {"step": "SiH* → Si* + H*", "note": "Its lowest proposed path had no saddle. Any further barrier is the height of a pose on that path over the lowest one.", "rev-vdW-DF2": [-0.13, 10.4, 10.8, 11.1], "r²SCAN+rVV10": [-0.16, 0.41, 9.0, 9.6, 10.1], "optB88-vdW": [-0.06, 0.32, 9.9, 10.4, 10.8], "RPBE": [-0.03, 0.41, 8.9, 9.6, 10.1], "log10_prefactor": 13.2}, {"step": "Cl* + H* → HCl*", "times": "2", "rev-vdW-DF2": [1.39, 1.47, -1.6, 1.0, 2.8], "r²SCAN+rVV10": [1.67, 1.75, -4.6, -1.4, 0.7], "optB88-vdW": [1.33, 1.43, -1.2, 1.3, 3.1], "RPBE": [1.32, 1.55, -2.4, 0.3, 2.2], "bonds_at_the_saddle": "Cl–H 1.55 Å", "log10_prefactor": 13.9}, {"step": "HCl* → HCl(g)", "times": "2", "rev-vdW-DF2": [0.34, 0.34, 10.9, 11.4, 11.7], "r²SCAN+rVV10": [0.39, 0.39, 10.3, 10.9, 11.4], "optB88-vdW": [0.36, 0.36, 10.6, 11.2, 11.6], "RPBE": [0.0, 0.0, 13.0, 13.1, 13.1], "log10_prefactor": 14.4}]}]}, "competing_reactions": {"fastest_steps_of_each_reactant_and_ligand": {"IrH(PF3)4*": [{"step": "IrH(PF3)4* → IrH(PF3)4(g)", "rev-vdW-DF2": [0.95, 0.95, 9.8, 11.3, 12.4], "r²SCAN+rVV10": [1.25, 1.25, 6.5, 8.6, 10.1], "optB88-vdW": [1.18, 1.18, 7.3, 9.3, 10.7], "RPBE": [-0.7, 0.0, 13.0, 13.1, 13.1], "log10_prefactor": 19.6}, {"step": "IrH(PF3)4* → IrH(PF3)3* + PF3*", "values": "as above"}, {"step": "IrH(PF3)4* → Ir(PF3)4* + H*", "rev-vdW-DF2": [-0.49, 0.25, 10.6, 11.0, 11.3], "r²SCAN+rVV10": [-0.73, 0.21, 11.1, 11.4, 11.6], "optB88-vdW": [-0.31, 0.31, 9.9, 10.4, 10.8], "RPBE": [0.19, 0.53, 7.7, 8.6, 9.2], "bonds_at_the_saddle": "Ir–H 2.33 Å", "log10_prefactor": 13.2}], "SiH2Cl2*": [{"step": "SiH2Cl2* → SiH2Cl* + Cl*", "note": "Its lowest proposed path had no saddle. Any further barrier is the height of a pose on that path over the lowest one. In DFT further bonds parted beyond its top.", "rev-vdW-DF2": [-1.77, 0.02, 13.0, 13.1, 13.1], "r²SCAN+rVV10": [-2.05, 0.03, 12.8, 13.0, 13.1], "optB88-vdW": [-1.59, 0.01, 13.0, 13.1, 13.1], "RPBE": [-1.56, 0.0, 13.0, 13.1, 13.1], "log10_prefactor": 13.3}, {"step": "SiH2Cl2* → SiH2Cl2(g)", "rev-vdW-DF2": [0.44, 0.44, 11.6, 12.3, 12.8], "r²SCAN+rVV10": [0.51, 0.51, 10.9, 11.7, 12.2], "optB88-vdW": [0.49, 0.49, 11.2, 11.9, 12.4], "RPBE": [-0.24, 0.0, 13.0, 13.1, 13.1], "log10_prefactor": 16.2}, {"step": "SiH2Cl2* → SiHCl2* + H*", "values": "as above"}], "PF3*": [{"step": "PF3* → PF2* + F*", "rev-vdW-DF2": [-1.17, 0.36, 8.4, 9.0, 9.5], "r²SCAN+rVV10": [-1.25, 0.43, 7.7, 8.4, 9.0], "optB88-vdW": [-1.17, 0.37, 8.3, 8.9, 9.4], "RPBE": [-1.17, 0.47, 7.2, 8.0, 8.6], "bonds_at_the_saddle": "P–F 1.75 Å", "log10_prefactor": 12.2}, {"step": "PF3* → PF3(g)", "values": "as above"}]}, "the_precursor_alone": {"about": "One dose and purge of the precursor on the clean face at 400 °C, in rev-vdW-DF2's simulation.", "gases_given_off_less_taken_up_per_nm2": {"PF3(g)": 0.85, "IrH(PF3)4(g)": -0.62, "H2(g)": 0.31}, "left_on_each_nm2": {"F*": 3.9, "P*": 1.3, "Ir(PF3)*": 0.34}, "one_of_its_routes": "IrH(PF3)4(g) → Ir(PF3)* + 3 PF3(g) + 1/2 H2(g)", "steps": [{"step": "IrH(PF3)4(g) → IrH(PF3)4*", "values": "as above"}, {"step": "IrH(PF3)4* → IrH(PF3)3* + PF3*", "values": "as above"}, {"step": "IrH(PF3)3* → Ir(PF3)3* + H*", "values": "as above"}, {"step": "Ir(PF3)3* → Ir(PF3)2* + PF3*", "values": "as above"}, {"step": "Ir(PF3)2* → Ir(PF3)* + PF3*", "values": "as above"}, {"step": "PF3* → PF3(g)", "times": "3", "values": "as above"}, {"step": "2 H* → H2*", "times": "1/2", "values": "as above"}, {"step": "H2* → H2(g)", "times": "1/2", "values": "as above"}]}, "by_thermodynamics": {"about": "Each reactant's most favourable overall reaction by itself or with the film, whatever its rate, among the calculated solids and this network's gases, by rev-vdW-DF2's free energy at 300 °C.", "IrH(PF3)4": {"reaction": "4 IrSi(s) + IrH(PF3)4(g) → Ir3Si(s) + 2 IrP2(s) + 3 SiF4(g) + 1/2 H2(g)", "electronic energy, and free energy at 200, 300 and 400 °C with each gas at 1 bar, in eV": {"rev-vdW-DF2": [-8.66, -10.08, -10.34, -10.6], "r²SCAN+rVV10": [-8.71, -10.13, -10.39, -10.65], "optB88-vdW": [-8.94, -10.36, -10.62, -10.88], "RPBE": [-7.83, -9.25, -9.51, -9.77]}, "agreement": "The functionals agree on the sign at 300 °C, where they differ by up to 1.11 eV, or 11% of its mean size."}, "SiH2Cl2": {"reaction": "2 IrSi(s) + SiH2Cl2(g) → 1/2 Ir4Si5(s) + 1/2 SiCl4(g) + H2(g)", "electronic energy, and free energy at 200, 300 and 400 °C with each gas at 1 bar, in eV": {"rev-vdW-DF2": [-0.34, -0.47, -0.5, -0.52], "r²SCAN+rVV10": [-0.38, -0.51, -0.53, -0.55], "optB88-vdW": [-0.29, -0.42, -0.44, -0.46], "RPBE": [-0.22, -0.35, -0.37, -0.39]}, "agreement": "The functionals agree on the sign at 300 °C, where they differ by up to 0.16 eV, or 35% of its mean size."}}, "decomposition_in_the_gas": {"method": "Single points in Gaussian bases in our DFT code, on PBE0-D3(BJ) structures, for the single steps that a search with the learned potential OrbMol-v2 found likeliest. Saddles have transition-state theory's rates, and bonds that break without one a ceiling, from rejoining at every collision. The rates are for 10 Pa of the vapour in 100 Pa of N2, and are forward ones alone, so less is lost where the products rejoin. Surfaces, chains and routes of several steps aren't counted, and can be far faster. Against 5 measured rates of silanes' and aluminium alkyls' eliminations at high pressure, the rates were off by a mean factor of 18.1 in ωB97M-V, 19.8 in PBE0-D3(BJ) and 86.0 in r²SCAN-D4. As free-energy barriers, in ωB97M-V, 8 differences between them of over 0.2 eV (0.68 on average) were 29% off, and 100% had the right sign. So ωB97M-V missed our pass mark (tenfold, with differences under 50% off and 85% right in sign). No transition metal's rate was checked, nor the slowing at low pressure. These rates aren't in the simulation.", "IrH(PF3)4": {"fastest_at_400_°C": "IrH(PF3)4 → IrH(PF3)3 + PF3", "log10 of a ceiling on the calculated channels' forward rate per second at 200, 300 and 400 °C": {"ωB97M-V": [1.5, 4.7, 6.4], "PBE0-D3(BJ)": [0.6, 4.0, 6.1], "r²SCAN-D4": [0.6, 4.0, 6.1], "ωB97M(2)": [0.8, 4.2, 6.2], "CCSD(T)": [2.3, 5.4, 6.5]}}, "SiH2Cl2": {"fastest_at_400_°C": "SiH2Cl2 → SiHCl + HCl", "log10 of the calculated channels' forward rate per second at 200, 300 and 400 °C": {"ωB97M-V": [-18.9, -13.3, -9.4], "PBE0-D3(BJ)": [-17.4, -12.1, -8.4], "r²SCAN-D4": [-18.2, -12.7, -8.9], "ωB97M(2)": [-19.7, -14.0, -10.0], "CCSD(T)": [-19.3, -13.6, -9.7]}}}}, "simulated_growth": {"about": "Simulated every 25 °C. Growth is the metal's atoms a nm² in the last cycle, and counts from 0.15. It's unlimited, as in chemical vapour deposition, if it's over 30 or if a dose of the precursor by itself still deposits over a quarter as much after 200 to 1,900 s of it, on the shared steps, which lack any traps or routes that this cycle's add. That deposit may then still be changing, by tenfold or more. What one reactant deposits otherwise is named at about that share, and etching is a net loss of the metal. Such rates assume an endless supply of gas. Self-limited growth needn't be saturated, since the cycle may clear the residues that stop a reactant by itself. A window is where growth is self-limited, the metal's share of the deposit is within 9 at.% of the film's, the precursor doesn't go on depositing with its residues, and no foreign solid is named. One is named only if it's favoured at the end of every dose (in unlimited growth, of the precursor's), among the elements and the incomplete set of compounds, nearly all binary, that were calculated. The face also has to hold over one atom a nm² of each of its foreign elements, even if only in whole ligands, so a solid may be favoured within a window too. Of several, the one that gains most for each of its atoms is named, though another may be more stable. All four functionals put every checked deposition from a halide, a carbonyl or RuO4 too far uphill, by about half of its enthalpy's mean size, so a lack of growth, or etching, may be false even where they agree.", "doubt": "Any metal from the precursor by itself grows at this compound face's rates, though it would soon cover the face, so such growth may be false. Near or below the simulated amounts of P*, DFT's layers rebuild the face or react, so their saturation is unsure, and a real face may go on reacting.", "rev-vdW-DF2": {"outcomes": {"50 to 125 °C": "no growth of IrSi, with solid IrP2 favoured", "150 to 600 °C": "no growth of IrSi", "625 to 650 °C": "no growth of IrSi; the precursor by itself deposits more if its residues can form Ir2P"}, "°C": [100, 150, 200, 250, 300, 350, 400], "Ir in a cycle": [0, 0, 0, 0, 0.015, 0.013, 0], "Si in a cycle": [0, 0, 0, 0.012, 0.026, 0.028, 0.007], "Ir from the precursor alone": [0, 0, 0, 0, 0, 0.027, 0.026], "still_changing_in_the_last_cycle": "275 and 325 to 350 °C", "earlier_cycles_that_did_grow_where_the_last_doesn't,_if_ten_or_more": {"350 °C": 17, "375 °C": 13}, "at_400_°C_where_the_cycles_give_no_growth": {"left_on_each_nm2": {"Si*": 11, "P*": 10}, "most_limiting_step": "IrH(PF3)4* → IrH(PF3)3* + PF3*, in the dose and purge of IrH(PF3)4. Its barrier on the bare face is 0.24 eV. Made ten times faster both ways, it raises the growth a few cycles later from 0.004 to 0.0092, the most of 18 tried that pile up no residue. Over the last 20 of 200 more cycles the mean growth is 0.0086 with that haste, and 0.0031 without."}}, "r²SCAN+rVV10": {"outcomes": {"50 to 225 °C": "no growth of IrSi, with solid IrP2 favoured", "250 to 275 °C": "no growth of IrSi", "300 to 325 °C": "no growth of IrSi, with solid IrP2 favoured", "350 to 625 °C": "no growth of IrSi", "650 °C": "no growth of IrSi; the precursor by itself deposits more if its residues can form Ir2P"}, "°C": [100, 150, 200, 250, 300, 350, 400], "Ir in a cycle": [0, 0, 0, 0, 0, 0.0098, 0.038], "Si in a cycle": [0, 0, 0, 0, 0.015, 0.019, 0.065], "Ir from the precursor alone": [0, 0, 0, 0, 0, 0, 0.032], "still_changing_in_the_last_cycle": "300, 350 and 400 to 425 °C", "at_400_°C_where_the_cycles_give_no_growth": {"left_on_each_nm2": {"P*": 8.8, "SiCl2*": 2.8, "SiClF*": 0.74, "SiCl*": 0.62}}}, "optB88-vdW": {"outcomes": {"50 to 200 °C": "no growth of IrSi, with solid IrP2 favoured", "225 to 575 °C": "no growth of IrSi", "600 to 650 °C": "no growth of IrSi; the precursor by itself deposits more if its residues can form IrP2"}, "°C": [100, 150, 200, 250, 300, 350, 400], "Ir in a cycle": [0, 0, 0, 0, 0.036, 0.012, 0.005], "Si in a cycle": [0, 0, 0, 0.017, 0.049, 0.027, 0.0085], "Ir from the precursor alone": [0, 0, 0, 0, 0.0054, 0.025, 0.039], "still_changing_in_the_last_cycle": "325 to 350 °C", "earlier_cycles_that_did_grow_where_the_last_doesn't,_if_ten_or_more": {"325 °C": 10, "350 °C": 28, "375 °C": 14}, "at_400_°C_where_the_cycles_give_no_growth": {"left_on_each_nm2": {"P*": 10, "Si*": 10}, "most_limiting_step": "None was confirmed. Making Ir(PF3)* → Ir* + PF3* ten times faster both ways raises the growth a few cycles later from 0.0049 to 0.0089, the most of 18 tried that pile up no residue, but that gain fades. Over the last 20 of 200 more cycles the mean growth is 0.0042 with that haste, and 0.0035 without. No other step was followed so long."}}, "RPBE": {"outcomes": {"50 to 650 °C": "no growth of IrSi"}, "°C": [100, 150, 200, 250, 300, 350, 400], "Ir in a cycle": [0, 0, 0, 0, 0, 0, 0], "Si in a cycle": [0, 0, 0, 0, 0, 0, 0], "Ir from the precursor alone": [0, 0, 0, 0, 0, 0, 0], "still_changing_in_the_last_cycle": "300 and 425 to 450 °C", "at_400_°C_where_the_cycles_give_no_growth": {"left_on_each_nm2": {"Si*": 7.0, "SiCl*": 0.26}, "most_limiting_step": "None was confirmed. Making 2 H* → H2* ten times faster both ways raises the growth a few cycles later from -2.6e-08 to 1.4e-07, the most of 8 tried that pile up no residue, but that gain fades. Over the last 20 of 200 more cycles the mean growth is -2.9e-08 with that haste, and 2.2e-09 without. No other step was followed so long."}}, "rev-vdW-DF2, if every adsorbate crowds every other": {"50 to 250 °C": "no growth of IrSi, with solid IrP2 favoured", "275 to 575 °C": "no growth of IrSi", "600 to 625 °C": "no growth of IrSi; the precursor by itself deposits more if its residues can form Ir2P", "650 °C": "no growth of IrSi, with solid SiP favoured; the precursor by itself deposits more if its residues can form Ir2P"}, "rev-vdW-DF2, if a metal atom can join or leave the film with one halogen, as at a kink": {"50 to 125 °C": "no growth of IrSi, with solid IrP2 favoured", "150 to 600 °C": "no growth of IrSi", "625 to 650 °C": "no growth of IrSi; the precursor by itself deposits more if its residues can form Ir2P"}}, "one_simulated_cycle": {"about": "Cycle 100 of rev-vdW-DF2's simulation at 400 °C, on each nm². Only the largest amounts are given.", "doses": [{"dose": "IrH(PF3)4", "gases_given_off_less_taken_up": {"PF3(g)": 0.015}, "left_after_its_purge": {"Si*": 11, "P*": 10}, "change_in_solids": {}}, {"dose": "SiH2Cl2", "gases_given_off_less_taken_up": {"SiH2Cl2(g)": -7.3, "H2(g)": 7.2, "SiCl2(g)": 7.2, "HCl(g)": 0.043}, "left_after_its_purge": {"Si*": 11, "P*": 10}, "change_in_solids": {}}], "atoms_still_piling_up_in_each_cycle": {"Si": 0.014}}, "simulated_window_up_to_400_°C": {"rev-vdW-DF2": "none", "r²SCAN+rVV10": "none", "optB88-vdW": "none", "RPBE": "none", "agreement": "No functional has one.", "rev-vdW-DF2, if every adsorbate crowds every other": "none", "rev-vdW-DF2, if a metal atom can join or leave the film with one halogen, as at a kink": "none"}}